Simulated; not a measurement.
{"film": "amorphous Ga–Zn oxide (Ga:Zn = 2:1)", "defect": "an oxygen vacancy", "method": "Plane-wave PAW DFT in VASP 6.6.1, with the potentials In_d, Ga_d_GW, Zn, O and H, at 450 eV, in a periodic amorphous cell of about 72 metal atoms, made self-consistent at the one k-point (¼, ¼, ¼). Each run begins with a rough one in PBEsol, which in a charged cell gives a BRMIX warning, as it starts from neutral atoms. Every run is a single point at a structure that r²SCAN relaxed in our DFT code, in a cell that a learned potential had quenched. A defect's structure is a minimum from a search about one site. It needn't be the lowest there, nor its charge the stable one. The cell has one defect for about 100 O, and a uniform background cancels any charge. Its O are matched to the perfect film's by the least movement, which also names any vacant site, and a distance from the defect is from the nearest of that site and its H. r²SCAN and LAK are meta-GGAs, and HSE06 is a screened hybrid. A quadrupole coupling, as NMR sees it, is C_Q = eQV_zz/h, where V_zz is the largest principal value in size of the electric field gradient at the nucleus, with the atoms at rest and no spin. η is that tensor's asymmetry, from 0 to 1, and near 1 the sign of C_Q means little. Q is 2.85783 for ²H, −25.58 for ¹⁷O, 772 for ¹¹⁵In, 107 for ⁷¹Ga and 122 for ⁶⁷Zn, in mb (Pyykkö, Mol. Phys. 116, 1328, 2018), the last good to 8%. The cores are frozen, so their polarisation is left out. The atoms described are any H, any hydroxyl's O, the nearest metal to any H on metal and, where electrons are trapped, the nearby metal or pair of metals whose spheres gain most s electrons in r²SCAN. Beside an H, those must also match the metals that hold the electrons in our DFT code. If that leaves no O or no metal, the most changed one is added, which is that within 4 Å whose 1s level the defect moves most, up or down. In, Ga and Zn count as bonded to O within 2.65, 2.35 and 2.5 Å, and to H within 2.45, 2.2 and 2.25, and H to O within 1.3.", "film's_making": "The film is modelled by 8 cubic, periodic and stoichiometric cells of 168 atoms, with no surface and no hydrogen of their own. A learned potential cooled each from a melt, at 10 K/ps from 1,900 to 700 K, at no pressure. r²SCAN relaxed the cells to zero pressure, though a cube keeps a shear stress of about 1 GPa, and aged them: it put a vacancy (neutral, and +2) or a proton at each O, or a hydride beside each metal atom, relaxed, undid that and relaxed again, and kept any form that was over 0.04 eV lower with no O–O or metal–metal bond. A wider search can still find lower ones. A sputtered or ALD film isn't made so, and its structure may differ.", "known_errors": "Against PySCF's r²SCAN with all electrons in 11 small molecules, the gradients at In, Ga and Zn were on average 10 to 12% too small with the usual potentials, and 2 to 4% with semicore ones, which free the next s and p shells. With either they were about 4% too small at O, and 3% too large at H. In four cells of amorphous InGaZnO₄, semicore potentials raised In's by 10%, Ga's by 9% and Zn's by 4%. No value here is corrected for that. In five defects' cells with the usual potentials, a cutoff of 600 eV or four k-points moved an element's in r²SCAN by under 1% on average. No larger cell was tried, and no second code has repeated a film.", "lab_check": "Against seven measured couplings of Zn, Ga and O in crystalline oxides and hydroxides, r²SCAN's median miss was 20%, which misses our bar of 15%, LAK's 20% and HSE06's 18%. r²SCAN's were 20 to 26% too small at three Ga, 43% at the one Zn, and up to 17% too large at three O. With semicore potentials, which we tried afterwards, its median miss was 18%. We found none at In or H, or in a film.", "series": "Quadrupole couplings: oxygen vacancies in amorphous Ga–Zn oxide (Ga:Zn = 2:1)", "cell": {"name": "cell 2, site 87", "atoms_with_no_defect": "Ga48 Zn24 O96", "side_Å": 12.77, "film's_density_g/cm³": 5.08}, "charge": "+2", "metals_about_the_vacant_site_in_the_perfect_film": "GaZn2", "atoms_within_4_Å_of_the_defect_or_described_below,_by_their_numbers_in_this_cell,_xyz_in_Å": "the vacant site: 0.00 0.00 0.00; Ga 11: -0.99 1.42 0.77; O 92: -1.70 -0.29 0.80; O 166: 2.06 0.43 0.30; O 143: 0.09 2.71 0.02; Zn 59: 0.37 0.08 -2.83; Ga 1: 2.12 -0.41 1.93; O 82: 0.59 -1.10 2.68; Zn 49: 1.89 2.34 -0.42; O 147: -2.49 1.84 -0.31; Zn 53: -1.63 -1.36 2.31; O 87: -0.79 1.73 2.56; O 102: 1.91 1.28 -2.21; O 128: 1.22 -1.61 -2.54; Ga 9: 3.02 0.08 -1.23; O 90: -1.43 0.54 -2.90; Ga 46: -3.52 0.34 0.28; Zn 58: 0.09 -3.06 -2.07; Ga 35: -2.29 1.97 -2.14; Zn 71: -0.19 0.41 3.83", "nuclei": [{"nucleus": "¹⁷O of atom 166", "is": "the most changed O within 4 Å", "neighbours_(and_how_many_O_each_metal_has)": "Ga at 1.84 Å (4 O), Ga at 1.84 Å (4 O), Zn at 2.05 Å (4 O)", "from_the_defect_Å": 2.13, "in_the_perfect_film": "Ga at 1.86 Å (4 O), Ga at 1.90 Å (4 O), Zn at 2.08 Å (4 O), Zn at 2.11 Å (4 O)", "moved_from_there_Å": 0.87, "in_the_perfect_film_in_r²SCAN": {"C_Q_MHz": 3.51, "η": 0.43}, "C_Q_MHz": {"r²SCAN": 4.44, "LAK": 4.11, "HSE06": 4.63}, "η": {"r²SCAN": 0.81, "LAK": 0.8, "HSE06": 0.84}}, {"nucleus": "⁶⁷Zn of atom 71", "is": "the most changed metal within 4 Å", "neighbours": "O at 1.91, 1.93, 2.06 and 2.11 Å; nearest metal Zn at 2.74 Å", "from_the_defect_Å": 3.86, "in_the_perfect_film": "O at 1.99, 1.99, 1.99 and 2.03 Å; nearest metal Zn at 3.01 Å", "moved_from_there_Å": 0.14, "in_the_perfect_film_in_r²SCAN": {"C_Q_MHz": 8.4, "η": 0.88}, "C_Q_MHz": {"r²SCAN": -24.3, "LAK": -24.6, "HSE06": -25.3}, "η": {"r²SCAN": 0.41, "LAK": 0.41, "HSE06": 0.41}}], "other_atoms_within_4_Å": {"columns": "the atom (and its neighbours), its distance from the defect in Å, C_Q in MHz in the perfect film in r²SCAN, the same here in r²SCAN, LAK and HSE06, and η here in r²SCAN", "rows": ["Ga 11 (4 O, was 5 O) 1.90 15.1 40.2 40.0 41.3 0.23", "O 92 (Ga2Zn, was Ga3Zn) 1.91 -1.90 3.97 3.75 4.09 0.80", "O 143 (Ga2Zn) 2.72 4.90 5.41 5.11 5.57 0.42", "Zn 59 (4 O) 2.86 24.9 -28.0 -28.1 -29.4 0.73", "Ga 1 (4 O) 2.90 -27.7 -18.3 -18.3 -18.9 0.19", "O 82 (GaZn3) 2.96 -4.36 4.61 4.28 4.78 0.84", "Zn 49 (4 O) 3.04 25.5 25.5 25.9 25.9 0.24", "O 147 (Ga3) 3.11 4.63 4.44 4.14 4.61 0.90", "Zn 53 (4 O) 3.14 -42.0 -35.3 -35.5 -36.9 0.95", "O 87 (GaZn2, was GaZn3) 3.19 2.87 4.65 4.39 4.79 0.55", "O 102 (Ga2Zn2) 3.19 -3.06 -2.65 -2.59 -2.77 0.29", "O 128 (GaZn2) 3.25 4.71 3.81 3.58 3.95 0.71", "Ga 9 (4 O) 3.26 -13.8 -17.6 -17.7 -18.4 0.91", "O 90 (GaZn2) 3.27 5.39 5.33 4.93 5.51 0.35", "Ga 46 (5 O) 3.54 9.2 11.3 11.3 11.7 0.81", "Zn 58 (3 O) 3.70 61.5 58.2 59.1 58.5 0.18", "Ga 35 (4 O) 3.70 22.2 19.6 19.7 20.4 0.19"]}, "run_times": ["r²SCAN ground state, with core levels and field gradients, in VASP, 2 runs (167 to 168 atoms): 347 to 451 s each on 16 vCPUs (Intel Xeon).", "LAK ground state, with core levels and field gradients, in VASP (167 atoms): 443 s on 16 vCPUs (AMD EPYC).", "HSE06 ground state, with core levels and field gradients, in VASP (167 atoms): 5,114 s on 16 vCPUs (AMD EPYC)."]}